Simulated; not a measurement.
{"material": "PtGe on AlGaN₂(000-1)", "family": "contacts to nitride semiconductors", "design": {"semiconductor": "AlGaN2", "face": "(000-1)", "contact": "PtGe"}, "name": "PtGe on AlGaN₂(000-1)", "semiconductor": "AlGaN2", "semiconductor_face": "(000-1)", "contact": "PtGe", "contact_structure": "MnP type", "contact_space_group": "Pnma", "spin": "none, so any magnetic order is left out", "terminating_element": null, "segregated_element": null, "method": "Periodic cells of alternating semiconductor and contact, each with two interfaces and its own orientation of the contact, which takes the strain. The learned potential PET-MAD chose each cell's endings and arrangement. Our DFT code then relaxed all but the semiconductor's middle in r²SCAN (PAW, 480 eV). A barrier joins r²SCAN's Fermi level to the bulk's HSE06 band edges through the electrostatic potential in that middle, with spin–orbit coupling in the valence edge. It is the named face's, and the interface energy is the mean of that face's and the opposite one's. The interface energy is against the bulk semiconductor and the strained contact, whose strain energy is the learned potential's, at the chemical potentials given, which are in the middle of any range that is left free, and against the pure element for any added atoms. That with no reservoir has each cell at the potentials that favour it least, of those that the two crystals allow with the difference between the two mixed elements held as given. A relaxation has settled once its forces are under 0.12 eV/Å and the next step promises under 0.03 eV, or once they are under 0.35 eV/Å and two steps have gained under 0.03 eV.", "check_against_measurements": {"summary": "This method failed its comparison with measurements on such contacts. Against published electron barriers of 13 contacts on GaN and AlN, it was 1.16 eV off (root mean square), though studies of n-type and p-type layers differ by more than that among themselves. Within one study, the difference between two contacts was 1.00 eV off, which is worse than the 0.42 eV of predicting none. AlGaN₂, BN, most compounds and interface energies are unchecked. That comparison came before the search was made to favour stoichiometric faces, and a rerun of most of its cases was still worse than predicting none. The calculated gaps of GaN and AlN are 3.15 and 5.61 eV, against a measured 3.43 (Liu et al., MRS Proceedings) and 6.02 (Physical Review B 82, 075208, 2010). So these values are this method's, and aren't known to be a real contact's.", "properties": {}}, "notes": ["across this face the ordered alloy is a stack of pure planes, and each face is tried with only three of its four endings, so which parent compound's layer the contact meets, and a surplus of up to a plane, needn't be a preference", "on this polar face the barrier is rough, as the potential's slope in the semiconductor's middle is followed in a straight line to the face", "every interface is clean and at 0 K; the search lets the outer 3 to 4 Å of each crystal mix, which for a reactive metal can take up most or all of the contact, as that may be only 11 Å thick", "the search is short and can miss the lowest arrangement, and the barriers have no image lowering or band bending", "the k-mesh is shifted to leave out the zone's centre, so states at a band's very edge aren't sampled; a negative barrier means that the Fermi level lies in the band, and its size is rough", "VASP supplied the band edges' small steps from the k-mesh to the true extrema, and the spin–orbit shift", "the two mixed elements' chemical potentials differ as the energies of formation of AlN and GaN do, or as nearly as the contact allows", "in choosing the cells, any more or less N than a stoichiometric face has was priced at whichever end of the semiconductor's range of chemical potentials favours it least", "AlGaN₂ is an ordered crystal, which stands for the alloy with equal parts", "the search could add or remove outer atoms, so the element that meets the contact needn't be the one that usually ends this face"], "electron_barrier_eV": 1.99, "hole_barrier_eV": 2.2, "hse06_band_gap_eV": 4.18, "interface_energy_J_per_m2": 1.74, "interface_energy_with_no_reservoir_J_per_m2": 1.77, "values_are": "means over the cells", "cells_without_a_result": 0, "barrier_standard_error_eV": 0.19, "barrier_standard_error_is": "from the 0.27 eV by which such a contact's cells usually scatter", "chemical_potentials_against_the_elements_eV": {"Al": -2.6, "Ga": -0.65, "N": -0.65, "Pt": -0.47, "Ge": -0.47}, "cells": [{"contact_face": "(010)", "contact_strains_percent": [2.7, -5.6], "area_angstrom2": 34.3, "formula": "Al20Ga16Ge14N36Pt14", "electron_barrier_eV": 2.16, "hole_barrier_eV": 2.02, "interface_energy_J_per_m2": 1.6, "rough_electron_barrier_at_the_opposite_face_eV": 1.81, "k_mesh": [6, 4, 1], "largest_force_eV_per_angstrom": 0.117, "relaxation_settled": true, "thickest_mixed_layer_angstrom": 0.0, "contact_atoms": 28, "contact_atoms_over_3.6_angstrom_from_the_semiconductors": 20, "structure_from_the_learned_potential": {"lattice_angstrom": [[4.718, 2.724, 0.0], [-3.145, 5.448, 0.0], [2.959, -1.923, 36.915]], "species": ["Ge", "Ge", "Pt", "Pt", "Pt", "Pt", "Ge", "Ge", "Al", "Al", "Al", "Al", "N", "N", "N", "N", "Ga", "Ga", "Ga", "Ga", "N", "N", "N", "N", "Al", "Al", "Al", "Al", "N", "N", "N", "N", "Ga", "Ga", "Ga", "Ga", "N", "N", "N", "N", "Al", "Al", "Al", "Al", "N", "N", "N", "N", "Ga", "Ga", "Ga", "Ga", "N", "N", "N", "N", "Al", "Al", "Al", "Al", "N", "N", "N", "N", "Ga", "Ga", "Ga", "Ga", "N", "N", "N", "N", "Al", "Al", "Al", "Al", "N", "N", "N", "N", "Ge", "Ge", "Pt", "Pt", "Pt", "Pt", "Ge", "Ge", "Pt", "Ge", "Pt", "Ge", "Pt", "Ge", "Ge", "Pt", "Pt", "Ge", "Pt", "Ge"], "cartesian_positions_angstrom": [[2.225, 5.232, -14.798], [0.931, 2.029, -14.8], [0.179, 6.754, -14.797], [-1.922, 4.945, -14.793], [-0.772, 2.543, -13.009], [1.819, 3.501, -13.007], [4.252, 2.767, -12.865], [-0.192, 5.014, -12.861], [1.553, 2.763, -10.532], [-1.547, 2.684, -10.532], [-3.138, 5.428, -10.403], [-0.01, 5.459, -10.401], [1.564, 0.944, -9.935], [1.603, 6.325, -9.935], [3.141, 3.614, -9.888], [-0.016, 3.633, -9.888], [3.139, 3.63, -7.916], [-0.004, 3.625, -7.916], [1.57, 0.927, -7.924], [1.59, 6.342, -7.923], [-0.002, 5.454, -7.298], [-3.14, 5.441, -7.298], [1.57, 2.728, -7.27], [-1.569, 2.717, -7.27], [-1.571, 2.722, -5.367], [0.0, 5.45, -5.38], [0.003, -0.003, -5.38], [1.573, 2.724, -5.367], [1.572, 6.355, -4.82], [-1.573, 6.353, -4.82], [3.149, 3.628, -4.817], [-0.0, 3.634, -4.817], [1.573, 6.356, -2.846], [-1.573, 6.356, -2.846], [3.145, 3.632, -2.846], [0.0, 3.632, -2.846], [-1.573, 2.724, -2.178], [0.0, 5.448, -2.178], [0.0, 0.0, -2.178], [1.573, 2.724, -2.178], [-1.573, 2.724, -0.286], [0.0, 5.448, -0.286], [0.0, 0.0, -0.286], [1.573, 2.724, -0.286], [1.573, 6.356, 0.286], [-1.573, 6.356, 0.286], [3.145, 3.632, 0.286], [0.0, 3.632, 0.286], [1.573, 6.356, 2.252], [-1.573, 6.356, 2.252], [3.145, 3.632, 2.252], [0.0, 3.632, 2.252], [-1.573, 2.724, 2.919], [0.0, 5.448, 2.919], [0.0, 0.0, 2.919], [1.573, 2.724, 2.919], [-1.574, 2.725, 4.808], [0.002, 5.451, 4.811], [0.004, 0.0, 4.811], [1.573, 2.723, 4.808], [1.574, 6.357, 5.394], [-1.571, 6.357, 5.394], [3.146, 3.631, 5.384], [-0.001, 3.632, 5.383], [-0.002, 3.636, 7.334], [3.148, 3.629, 7.335], [-1.571, 6.357, 7.358], [1.573, 6.359, 7.358], [1.567, 2.738, 8.014], [-1.565, 2.714, 8.014], [4.713, 2.734, 8.021], [0.004, 5.44, 8.021], [1.544, 2.7, 9.891], [3.111, 5.436, 9.89], [-3.108, 5.442, 9.922], [0.013, 5.484, 9.921], [1.589, 0.93, 10.424], [1.6, 6.359, 10.424], [3.11, 3.621, 10.507], [-0.028, 3.609, 10.508], [3.052, 3.162, 12.364], [-0.457, 3.789, 12.365], [1.827, 7.024, 12.593], [-0.872, 6.248, 12.594], [3.288, 4.825, 14.18], [1.102, 3.161, 14.183], [0.6, 0.549, 14.394], [0.777, 5.694, 14.393], [1.716, 7.132, 16.392], [2.759, 3.19, 16.209], [-0.83, 6.092, 16.395], [-0.575, 3.516, 16.211], [3.182, 4.793, 18.188], [0.55, 0.579, 18.291], [0.779, 5.63, 18.291], [1.026, 3.08, 18.193], [1.748, 7.094, 20.212], [2.763, 3.181, 20.167], [-0.845, 6.137, 20.217], [-0.58, 3.521, 20.17]]}, "structure_relaxed_in_r2scan": {"lattice_angstrom": [[4.718, 2.724, 0.0], [-3.145, 5.448, 0.0], [3.158, -1.808, 36.644]], "species": ["Ge", "Ge", "Pt", "Pt", "Pt", "Pt", "Ge", "Ge", "Al", "Al", "Al", "Al", "N", "N", "N", "N", "Ga", "Ga", "Ga", "Ga", "N", "N", "N", "N", "Al", "Al", "Al", "Al", "N", "N", "N", "N", "Ga", "Ga", "Ga", "Ga", "N", "N", "N", "N", "Al", "Al", "Al", "Al", "N", "N", "N", "N", "Ga", "Ga", "Ga", "Ga", "N", "N", "N", "N", "Al", "Al", "Al", "Al", "N", "N", "N", "N", "Ga", "Ga", "Ga", "Ga", "N", "N", "N", "N", "Al", "Al", "Al", "Al", "N", "N", "N", "N", "Ge", "Ge", "Pt", "Pt", "Pt", "Pt", "Ge", "Ge", "Pt", "Ge", "Pt", "Ge", "Pt", "Ge", "Ge", "Pt", "Pt", "Ge", "Pt", "Ge"], "cartesian_positions_angstrom": [[2.029, 5.156, -14.783], [0.763, 1.9, -14.783], [0.022, 6.704, -14.734], [-2.045, 4.836, -14.734], [-0.923, 2.575, -13.037], [1.77, 3.359, -13.037], [4.18, 2.793, -12.858], [-0.208, 4.946, -12.858], [1.58, 2.775, -10.559], [-1.524, 2.704, -10.559], [-3.126, 5.449, -10.438], [0.012, 5.463, -10.438], [1.585, 0.951, -9.929], [1.617, 6.344, -9.929], [3.161, 3.636, -9.881], [0.012, 3.642, -9.881], [3.154, 3.642, -7.936], [0.013, 3.633, -7.936], [1.587, 0.936, -7.947], [1.604, 6.354, -7.947], [0.014, 5.463, -7.289], [-3.125, 5.452, -7.289], [1.586, 2.736, -7.263], [-1.556, 2.729, -7.263], [-1.564, 2.728, -5.376], [0.009, 5.455, -5.388], [0.011, 0.003, -5.388], [1.581, 2.729, -5.376], [1.579, 6.36, -4.808], [-1.566, 6.359, -4.808], [3.156, 3.634, -4.806], [0.008, 3.639, -4.806], [1.573, 6.356, -2.846], [-1.573, 6.356, -2.846], [3.145, 3.632, -2.846], [0.0, 3.632, -2.846], [-1.573, 2.724, -2.178], [0.0, 5.448, -2.178], [0.0, 0.0, -2.178], [1.573, 2.724, -2.178], [-1.573, 2.724, -0.286], [0.0, 5.448, -0.286], [0.0, 0.0, -0.286], [1.573, 2.724, -0.286], [1.573, 6.356, 0.286], [-1.573, 6.356, 0.286], [3.145, 3.632, 0.286], [0.0, 3.632, 0.286], [1.573, 6.356, 2.252], [-1.573, 6.356, 2.252], [3.145, 3.632, 2.252], [0.0, 3.632, 2.252], [-1.573, 2.724, 2.919], [0.0, 5.448, 2.919], [0.0, 0.0, 2.919], [1.573, 2.724, 2.919], [-1.581, 2.721, 4.816], [-0.005, 5.448, 4.821], [-0.003, -0.004, 4.821], [1.566, 2.718, 4.816], [1.567, 6.353, 5.397], [-1.578, 6.353, 5.397], [3.137, 3.627, 5.382], [-0.009, 3.627, 5.382], [-0.015, 3.627, 7.344], [3.134, 3.622, 7.344], [-1.582, 6.35, 7.374], [1.562, 6.351, 7.374], [1.554, 2.733, 8.015], [-1.574, 2.704, 8.015], [4.697, 2.728, 8.017], [-0.007, 5.428, 8.017], [1.524, 2.691, 9.906], [3.093, 5.423, 9.906], [-3.131, 5.432, 9.931], [-0.007, 5.469, 9.931], [1.57, 0.919, 10.399], [1.581, 6.349, 10.399], [3.09, 3.608, 10.516], [-0.049, 3.596, 10.517], [3.04, 3.143, 12.381], [-0.476, 3.786, 12.382], [1.807, 7.057, 12.563], [-0.848, 6.209, 12.562], [3.19, 4.872, 14.15], [1.096, 3.05, 14.15], [0.557, 0.557, 14.367], [0.76, 5.652, 14.367], [1.881, 7.032, 16.264], [2.9, 3.237, 16.139], [-0.832, 6.284, 16.264], [-0.464, 3.617, 16.139], [3.092, 4.898, 18.04], [0.488, 0.56, 18.136], [0.729, 5.59, 18.136], [1.07, 2.952, 18.041], [1.875, 7.044, 20.017], [2.878, 3.24, 19.964], [-0.825, 6.273, 20.017], [-0.473, 3.596, 19.964]]}}, {"contact_face": "(100)", "contact_strains_percent": [2.7, -2.2], "area_angstrom2": 68.5, "formula": "Al40Ga32Ge29N72Pt30", "electron_barrier_eV": 1.82, "hole_barrier_eV": 2.37, "interface_energy_J_per_m2": 1.88, "rough_electron_barrier_at_the_opposite_face_eV": 2.05, "k_mesh": [4, 4, 1], "largest_force_eV_per_angstrom": 0.096, "relaxation_settled": true, "thickest_mixed_layer_angstrom": 0.0, "contact_atoms": 59, "contact_atoms_over_3.6_angstrom_from_the_semiconductors": 42, "structure_from_the_learned_potential": {"lattice_angstrom": [[6.291, 0.0, 0.0], [0.0, 10.896, 0.0], [-2.412, 3.768, 37.987]], "species": ["Pt", "Pt", "Pt", "Pt", "Pt", "Pt", "Ge", "Ge", "Ge", "Ge", "Ge", "Ge", "Pt", "Pt", "Pt", "Pt", "Pt", "Pt", "Al", "Al", "Al", "Al", "Al", "Al", "Al", "Al", "N", "N", "N", "N", "N", "N", "N", "N", "Ga", "Ga", "Ga", "Ga", "Ga", "Ga", "Ga", "Ga", "N", "N", "N", "N", "N", "N", "N", "N", "Al", "Al", "Al", "Al", "Al", "Al", "Al", "Al", "N", "N", "N", "N", "N", "N", "N", "N", "Ga", "Ga", "Ga", "Ga", "Ga", "Ga", "Ga", "Ga", "N", "N", "N", "N", "N", "N", "N", "N", "Al", "Al", "Al", "Al", "Al", "Al", "Al", "Al", "N", "N", "N", "N", "N", "N", "N", "N", "Ga", "Ga", "Ga", "Ga", "Ga", "Ga", "Ga", "Ga", "N", "N", "N", "N", "N", "N", "N", "N", "Al", "Al", "Al", "Al", "Al", "Al", "Al", "Al", "N", "N", "N", "N", "N", "N", "N", "N", "Ga", "Ga", "Ga", "Ga", "Ga", "Ga", "Ga", "Ga", "N", "N", "N", "N", "N", "N", "N", "N", "Al", "Al", "Al", "Al", "Al", "Al", "Al", "Al", "N", "N", "N", "N", "N", "N", "N", "N", "Ge", "Ge", "Ge", "Ge", "Ge", "Pt", "Pt", "Pt", "Pt", "Pt", "Pt", "Ge", "Ge", "Ge", "Ge", "Ge", "Ge", "Pt", "Pt", "Pt", "Pt", "Pt", "Pt", "Ge", "Ge", "Ge", "Ge", "Ge", "Ge", "Pt", "Pt", "Pt", "Pt", "Pt", "Pt", "Ge", "Ge", "Ge", "Ge", "Ge", "Ge"], "cartesian_positions_angstrom": [[5.542, 8.409, -15.727], [5.475, 4.792, -15.586], [1.673, 10.23, -15.624], [5.489, 1.122, -15.594], [1.639, 2.98, -15.473], [1.636, 6.59, -15.546], [3.186, 8.406, -14.611], [3.159, 1.105, -14.361], [3.129, 4.853, -14.317], [0.33, 10.239, -13.436], [0.332, 6.623, -13.334], [0.422, 2.977, -13.23], [5.065, 8.428, -12.958], [2.72, 10.122, -12.838], [2.868, 2.915, -12.704], [5.14, 4.788, -12.743], [5.168, 1.169, -12.738], [2.722, 6.81, -12.715], [4.688, 2.718, -10.575], [3.19, 5.484, -10.524], [1.638, 8.15, -10.548], [6.22, 5.392, -10.477], [6.252, 0.058, -10.514], [3.138, 10.867, -10.479], [4.719, 8.174, -10.511], [1.626, 2.73, -10.432], [1.529, 6.32, -9.958], [0.046, 9.104, -10.006], [1.562, 0.909, -9.945], [6.299, 3.579, -9.924], [4.678, 0.909, -9.864], [3.168, 3.678, -9.872], [4.73, 6.379, -9.862], [3.159, 9.059, -9.863], [0.016, 9.085, -7.975], [6.288, 3.613, -7.931], [1.559, 6.345, -7.946], [1.569, 0.903, -7.933], [4.704, 0.909, -7.904], [4.72, 6.366, -7.907], [3.158, 3.648, -7.903], [3.15, 9.069, -7.909], [6.289, -0.006, -7.292], [1.565, 8.161, -7.294], [6.289, 5.431, -7.284], [1.579, 2.719, -7.285], [3.131, -0.005, -7.272], [3.137, 5.465, -7.273], [4.741, 8.185, -7.281], [4.72, 2.725, -7.264], [6.293, 5.444, -5.378], [1.57, 8.168, -5.383], [0.002, -0.004, -5.382], [1.574, 2.722, -5.378], [3.143, 5.454, -5.372], [4.727, 8.176, -5.378], [3.142, 10.894, -5.372], [4.72, 2.724, -5.366], [4.72, 6.356, -4.816], [0.004, 9.08, -4.811], [4.718, 0.904, -4.815], [0.002, 3.63, -4.811], [1.569, 6.356, -4.812], [3.145, 9.075, -4.818], [1.57, 0.907, -4.813], [3.144, 3.633, -4.813], [4.718, 6.356, -2.846], [0.0, 9.08, -2.846], [4.718, 0.908, -2.846], [0.0, 3.632, -2.846], [1.573, 6.356, -2.846], [3.145, 9.08, -2.846], [1.573, 0.908, -2.846], [3.145, 3.632, -2.846], [6.291, 5.448, -2.178], [1.573, 8.172, -2.178], [0.0, 0.0, -2.178], [1.573, 2.724, -2.178], [3.145, 5.448, -2.178], [4.718, 8.172, -2.178], [3.145, 10.896, -2.178], [4.718, 2.724, -2.178], [6.291, 5.448, -0.286], [1.573, 8.172, -0.286], [0.0, 0.0, -0.286], [1.573, 2.724, -0.286], [3.145, 5.448, -0.286], [4.718, 8.172, -0.286], [3.145, 10.896, -0.286], [4.718, 2.724, -0.286], [4.718, 6.356, 0.286], [0.0, 9.08, 0.286], [4.718, 0.908, 0.286], [0.0, 3.632, 0.286], [1.573, 6.356, 0.286], [3.145, 9.08, 0.286], [1.573, 0.908, 0.286], [3.145, 3.632, 0.286], [4.718, 6.356, 2.252], [0.0, 9.08, 2.252], [4.718, 0.908, 2.252], [0.0, 3.632, 2.252], [1.573, 6.356, 2.252], [3.145, 9.08, 2.252], [1.573, 0.908, 2.252], [3.145, 3.632, 2.252], [6.291, 5.448, 2.919], [1.573, 8.172, 2.919], [0.0, 0.0, 2.919], [1.573, 2.724, 2.919], [3.145, 5.448, 2.919], [4.718, 8.172, 2.919], [3.145, 10.896, 2.919], [4.718, 2.724, 2.919], [6.292, 5.443, 4.805], [1.58, 8.172, 4.804], [0.001, 0.005, 4.802], [1.568, 2.726, 4.811], [3.148, 5.443, 4.812], [4.723, 8.173, 4.801], [3.147, 10.902, 4.812], [4.718, 2.725, 4.812], [4.724, 6.356, 5.38], [0.005, 9.088, 5.373], [4.724, 0.912, 5.403], [-0.006, 3.628, 5.414], [1.571, 6.35, 5.374], [3.153, 9.085, 5.376], [1.566, 0.913, 5.401], [3.141, 3.62, 5.406], [0.016, 9.09, 7.313], [4.741, 6.357, 7.331], [3.165, 9.088, 7.324], [1.554, 0.927, 7.354], [1.565, 6.341, 7.323], [4.725, 0.924, 7.358], [3.132, 3.606, 7.37], [6.268, 3.633, 7.383], [1.584, 8.172, 7.945], [3.159, 5.442, 7.96], [3.136, 0.025, 7.984], [4.749, 8.185, 7.992], [6.292, 5.446, 8.042], [-0.002, 10.888, 8.068], [1.543, 2.722, 8.092], [4.701, 2.714, 8.094], [1.639, 8.129, 9.807], [3.126, 5.473, 9.814], [3.139, 10.887, 9.839], [4.761, 8.209, 9.872], [0.009, 10.85, 9.948], [0.027, 5.437, 9.96], [1.482, 2.763, 9.997], [4.706, 2.745, 10.005], [3.168, 9.097, 10.31], [1.601, 6.355, 10.384], [4.716, 6.4, 10.416], [3.084, 3.67, 10.5], [4.708, 0.871, 10.536], [0.096, 9.015, 10.545], [1.566, 0.891, 10.553], [6.221, 3.659, 10.604], [4.436, 6.501, 12.291], [4.474, 0.483, 12.414], [2.997, 4.086, 12.384], [0.714, 8.667, 12.408], [1.75, 0.651, 12.444], [3.245, 9.213, 12.476], [2.044, 6.42, 12.585], [5.459, 4.256, 12.731], [3.089, 2.136, 13.747], [0.044, 10.589, 13.833], [6.011, 7.002, 14.068], [4.428, 8.841, 14.61], [5.021, 4.832, 15.026], [5.09, 1.436, 15.128], [1.867, 3.169, 15.605], [2.029, 6.64, 15.027], [1.752, 10.256, 15.613], [3.099, 1.185, 16.62], [3.093, 5.079, 16.594], [3.03, 8.352, 16.572], [5.839, 3.169, 16.703], [5.503, 6.766, 16.784], [5.495, 10.228, 16.628], [0.72, 1.198, 17.74], [0.781, 5.096, 17.736], [0.722, 8.486, 17.658], [3.9, 3.153, 18.38], [3.855, 6.777, 18.579], [3.855, 10.327, 18.461], [2.532, 1.332, 19.461], [2.513, 4.933, 19.53], [2.43, 8.583, 19.507], [0.004, 3.172, 19.522], [0.025, 6.773, 19.637], [-0.001, 10.341, 19.523], [4.941, 1.294, 20.578], [4.904, 4.952, 20.699], [4.883, 8.555, 20.722], [1.758, 3.11, 21.303], [1.71, 6.738, 21.471], [1.736, 10.347, 21.336]]}, "structure_relaxed_in_r2scan": {"lattice_angstrom": [[6.291, 0.0, 0.0], [0.0, 10.896, 0.0], [-2.458, 3.695, 37.948]], "species": ["Pt", "Pt", "Pt", "Pt", "Pt", "Pt", "Ge", "Ge", "Ge", "Ge", "Ge", "Ge", "Pt", "Pt", "Pt", "Pt", "Pt", "Pt", "Al", "Al", "Al", "Al", "Al", "Al", "Al", "Al", "N", "N", "N", "N", "N", "N", "N", "N", "Ga", "Ga", "Ga", "Ga", "Ga", "Ga", "Ga", "Ga", "N", "N", "N", "N", "N", "N", "N", "N", "Al", "Al", "Al", "Al", "Al", "Al", "Al", "Al", "N", "N", "N", "N", "N", "N", "N", "N", "Ga", "Ga", "Ga", "Ga", "Ga", "Ga", "Ga", "Ga", "N", "N", "N", "N", "N", "N", "N", "N", "Al", "Al", "Al", "Al", "Al", "Al", "Al", "Al", "N", "N", "N", "N", "N", "N", "N", "N", "Ga", "Ga", "Ga", "Ga", "Ga", "Ga", "Ga", "Ga", "N", "N", "N", "N", "N", "N", "N", "N", "Al", "Al", "Al", "Al", "Al", "Al", "Al", "Al", "N", "N", "N", "N", "N", "N", "N", "N", "Ga", "Ga", "Ga", "Ga", "Ga", "Ga", "Ga", "Ga", "N", "N", "N", "N", "N", "N", "N", "N", "Al", "Al", "Al", "Al", "Al", "Al", "Al", "Al", "N", "N", "N", "N", "N", "N", "N", "N", "Ge", "Ge", "Ge", "Ge", "Ge", "Pt", "Pt", "Pt", "Pt", "Pt", "Pt", "Ge", "Ge", "Ge", "Ge", "Ge", "Ge", "Pt", "Pt", "Pt", "Pt", "Pt", "Pt", "Ge", "Ge", "Ge", "Ge", "Ge", "Ge", "Pt", "Pt", "Pt", "Pt", "Pt", "Pt", "Ge", "Ge", "Ge", "Ge", "Ge", "Ge"], "cartesian_positions_angstrom": [[5.599, 8.524, -15.716], [5.524, 4.88, -15.603], [1.727, 10.323, -15.611], [5.556, 1.162, -15.626], [1.667, 3.06, -15.437], [1.676, 6.684, -15.496], [3.202, 8.483, -14.586], [3.202, 1.24, -14.422], [3.127, 4.902, -14.319], [0.336, 10.32, -13.488], [0.334, 6.686, -13.356], [0.414, 3.05, -13.217], [5.083, 8.503, -12.945], [2.786, 10.282, -12.899], [2.884, 2.964, -12.691], [5.124, 4.871, -12.782], [5.155, 1.225, -12.782], [2.776, 6.849, -12.695], [4.678, 2.707, -10.578], [3.185, 5.474, -10.54], [1.618, 8.11, -10.54], [6.205, 5.37, -10.502], [6.254, 0.051, -10.524], [3.135, 10.858, -10.5], [4.689, 8.146, -10.521], [1.624, 2.721, -10.467], [1.515, 6.294, -9.94], [0.028, 9.089, -10.002], [1.562, 0.9, -9.934], [6.293, 3.561, -9.918], [4.675, 0.89, -9.865], [3.164, 3.672, -9.857], [4.723, 6.368, -9.848], [3.136, 9.049, -9.873], [0.006, 9.075, -7.993], [6.285, 3.602, -7.951], [1.555, 6.328, -7.96], [1.567, 0.897, -7.953], [4.703, 0.898, -7.92], [4.717, 6.353, -7.916], [3.152, 3.639, -7.914], [3.139, 9.061, -7.928], [6.289, -0.015, -7.287], [1.557, 8.15, -7.29], [6.285, 5.418, -7.272], [1.574, 2.71, -7.276], [3.128, -0.014, -7.268], [3.134, 5.456, -7.26], [4.732, 8.179, -7.277], [4.717, 2.712, -7.259], [6.289, 5.437, -5.382], [1.565, 8.163, -5.392], [-0.001, -0.009, -5.389], [1.571, 2.717, -5.383], [3.14, 5.449, -5.375], [4.723, 8.172, -5.385], [3.138, 10.889, -5.38], [4.718, 2.718, -5.374], [4.718, 6.355, -4.806], [0.001, 9.078, -4.803], [4.716, 0.9, -4.806], [0.0, 3.626, -4.8], [1.566, 6.353, -4.802], [3.141, 9.072, -4.809], [1.568, 0.903, -4.804], [3.143, 3.629, -4.803], [4.718, 6.356, -2.846], [0.0, 9.08, -2.846], [4.718, 0.908, -2.846], [0.0, 3.632, -2.846], [1.573, 6.356, -2.846], [3.145, 9.08, -2.846], [1.573, 0.908, -2.846], [3.145, 3.632, -2.846], [6.291, 5.448, -2.178], [1.573, 8.172, -2.178], [0.0, 0.0, -2.178], [1.573, 2.724, -2.178], [3.145, 5.448, -2.178], [4.718, 8.172, -2.178], [3.145, 10.896, -2.178], [4.718, 2.724, -2.178], [6.291, 5.448, -0.286], [1.573, 8.172, -0.286], [0.0, 0.0, -0.286], [1.573, 2.724, -0.286], [3.145, 5.448, -0.286], [4.718, 8.172, -0.286], [3.145, 10.896, -0.286], [4.718, 2.724, -0.286], [4.718, 6.356, 0.286], [0.0, 9.08, 0.286], [4.718, 0.908, 0.286], [0.0, 3.632, 0.286], [1.573, 6.356, 0.286], [3.145, 9.08, 0.286], [1.573, 0.908, 0.286], [3.145, 3.632, 0.286], [4.718, 6.356, 2.252], [0.0, 9.08, 2.252], [4.718, 0.908, 2.252], [0.0, 3.632, 2.252], [1.573, 6.356, 2.252], [3.145, 9.08, 2.252], [1.573, 0.908, 2.252], [3.145, 3.632, 2.252], [6.291, 5.448, 2.919], [1.573, 8.172, 2.919], [0.0, 0.0, 2.919], [1.573, 2.724, 2.919], [3.145, 5.448, 2.919], [4.718, 8.172, 2.919], [3.145, 10.896, 2.919], [4.718, 2.724, 2.919], [6.292, 5.445, 4.812], [1.581, 8.173, 4.812], [0.001, 0.009, 4.807], [1.566, 2.728, 4.819], [3.148, 5.444, 4.819], [4.724, 8.176, 4.807], [3.147, 10.903, 4.82], [4.717, 2.726, 4.819], [4.724, 6.36, 5.374], [0.007, 9.094, 5.366], [4.725, 0.915, 5.4], [-0.005, 3.631, 5.411], [1.572, 6.353, 5.374], [3.156, 9.088, 5.373], [1.566, 0.916, 5.4], [3.141, 3.623, 5.404], [0.024, 9.096, 7.315], [4.742, 6.358, 7.334], [3.171, 9.092, 7.332], [1.553, 0.931, 7.365], [1.568, 6.342, 7.335], [4.728, 0.926, 7.366], [3.134, 3.611, 7.378], [6.269, 3.634, 7.393], [1.59, 8.176, 7.93], [3.164, 5.446, 7.959], [3.138, 0.029, 7.974], [4.759, 8.186, 7.971], [6.291, 5.448, 8.028], [-0.002, 10.89, 8.063], [1.548, 2.728, 8.087], [4.702, 2.717, 8.086], [1.646, 8.138, 9.808], [3.128, 5.482, 9.83], [3.14, 10.888, 9.844], [4.777, 8.215, 9.862], [0.006, 10.856, 9.966], [0.025, 5.454, 9.961], [1.493, 2.774, 10.008], [4.702, 2.747, 10.016], [3.186, 9.096, 10.269], [1.597, 6.365, 10.35], [4.718, 6.412, 10.405], [3.094, 3.682, 10.498], [4.7, 0.878, 10.533], [0.112, 9.02, 10.532], [1.57, 0.899, 10.53], [6.222, 3.673, 10.574], [4.44, 6.582, 12.292], [4.424, 0.455, 12.419], [3.052, 4.082, 12.406], [0.729, 8.667, 12.427], [1.718, 0.694, 12.437], [3.295, 9.144, 12.435], [2.065, 6.405, 12.565], [5.53, 4.281, 12.685], [3.058, 2.14, 13.769], [0.025, 10.605, 13.797], [6.04, 6.968, 14.058], [4.443, 8.798, 14.598], [5.054, 4.834, 14.99], [5.094, 1.478, 15.073], [1.831, 3.174, 15.606], [2.049, 6.627, 15.027], [1.695, 10.238, 15.581], [3.074, 1.153, 16.534], [3.139, 5.021, 16.58], [3.032, 8.388, 16.574], [5.818, 3.19, 16.708], [5.528, 6.784, 16.781], [5.514, 10.249, 16.563], [0.699, 1.178, 17.687], [0.782, 5.108, 17.701], [0.706, 8.52, 17.669], [3.884, 3.139, 18.365], [3.833, 6.79, 18.53], [3.846, 10.345, 18.378], [2.482, 1.334, 19.398], [2.476, 4.939, 19.484], [2.431, 8.608, 19.482], [-0.012, 3.132, 19.517], [0.012, 6.774, 19.646], [0.02, 10.342, 19.556], [4.925, 1.276, 20.552], [4.904, 4.951, 20.642], [4.88, 8.573, 20.69], [1.746, 3.094, 21.266], [1.761, 6.743, 21.387], [1.734, 10.382, 21.355]]}}], "notes_on_the_results": {"notes": ["the search could add or remove atoms at the chemical potentials given, as if from a reservoir, and the interface energy includes what that gained; had the two crystals been their only source, with pure elements left over or the alloy's proportions shifted, the same cells would give 1.77 J/m², or less if those elements reacted in turn"]}, "run_times": ["structure search with the learned potential PET-MAD, 2 runs (100 to 203 atoms): 339 to 720 s each on 16 vCPUs (Intel Xeon).", "r²SCAN relaxation in our DFT code, 2 runs (100 to 203 atoms): 269 to 337 s each on 16 vCPUs (AMD EPYC, Intel Xeon).", "r²SCAN single point in our DFT code (100 atoms): 329 s on 16 vCPUs (Intel Xeon).", "r²SCAN single point in our DFT code (203 atoms): 353 s on 16 vCPUs (Intel Xeon)."]}